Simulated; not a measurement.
{"material": "amorphous Hf₀.₇Mg₀.₃O₁.₇ on 4H-SiC", "family": "amorphous insulators on GaN and silicon carbide", "design": {"channel": "4H-SiC", "host": "Hf", "guest": "Mg", "share": 0.3, "nitrogen": 0}, "what": "band alignment of amorphous Hf₀.₇Mg₀.₃O₁.₇ on 4H-SiC(0001)", "method": "The line-up is the mean of 10 stacks in r²SCAN, and the insulator's edges are the median of 6 vibrating cells in dielectric-dependent PBE0. All were quenched with the learned potential PET-MAD. The channel's edges are HSE06's, with spin–orbit coupling. The code is our DFT code, but for the channel's lattice and spin–orbit shift and the permittivity, which are VASP's. The interfaces are abrupt, with no interlayer. A stack has a gap if r²SCAN gives it over 0.3 eV at its one k-point. The others are averaged in, and the barriers are unsound if they are the majority. The optical permittivity is from r²SCAN in VASP.", "check_against_measurements": {"summary": "Barriers for holes were compared with 18 photoemission values from three groups, mostly of simple oxides on GaN. A change of insulator within one group's values was 0.63 eV off, against 1.03 eV for predicting no change, but among the metal oxides alone it was hardly better than predicting no change. Barriers for electrons failed the same check (1.6 eV off, no better than no change), and oxynitrides, the interface's own dipole and the other properties are unchecked.", "properties": {"barrier for holes": {"bar": "missed, with an error in a change of 0.63 eV, where 0.5 was allowed and predicting no change gives 1.03", "least_change_taken_as_resolved": "0.65 eV"}}, "failed": {"barrier for electrons": "an error in a change of 1.63 eV, against a bar of 0.50 and 1.60 for predicting no change"}}, "known_limit": "Against 12 measured cases on GaN and SiC, ten of this method's conduction edges were within about 0.8 eV, as often high as low. MgO's was about 3 eV too low, and that of an oxide of Al and Ti 1.5 eV too high. So a change in the barrier for electrons between insulators was no better than predicting none.", "caveats": ["By our own rule, a cell is partly crystallised if its cations' strongest Bragg peak is over half a perfect crystal's. Glassy ones have 0.15 to 0.4 of it, and some lie between.", "The hybrid's gaps of these glasses can miss those of real films by about 2 eV either way. Silica's is 9.9 eV against a measured 8.9 (Afanas'ev and Stesmans, 2000), and MgO's barriers on GaN are 2.3 eV for holes and 0.1 for electrons, against a measured 1.2 and 2.8 (Supardan and colleagues, 2019)."], "against_photoemission": "This very pair wasn't compared. In the check's HfO₂ on 4H-SiC, the insulator's conduction edge over the channel's valence edge is 0.23 eV above one group's measured value, and the barrier for holes is 0.57 eV above one group's measured value. This design may miss by another amount.", "percent_of_stacks_with_a_gap": 100.0, "channel_gap_ev": 3.137, "values": {"electron_barrier_ev": 0.881, "hole_barrier_ev": 2.07, "insulator_gap_ev": 6.089, "density_g_cm3": 8.001, "optical_permittivity": 3.912}, "standard_errors_of_sampling": {"electron_barrier_ev": 0.122, "hole_barrier_ev": 0.097, "insulator_gap_ev": 0.141, "density_g_cm3": 0.097, "optical_permittivity": 0.044}, "partly_crystallised_but_counted_with_the_rest": {"stacks": "0 of 10", "cells_of_the_glass": "0 of 6"}, "definitions": "The barrier for holes is the channel's valence edge less the insulator's, and that for electrons is the insulator's conduction edge less the channel's. By our own rule, the glass's valence edge passes over one filled level for every 20 anions, which in oxides usually puts it 0.2 to 0.7 eV under the highest, and with nitrogen can put it further. Its conduction edge passes over up to as many empty levels that are spread over fewer than ten atoms.", "run_times": ["r²SCAN and HSE06 on the channel's crystal in our DFT code (8 atoms): 8 s on 16 vCPUs (Intel Xeon).", "melt, quench and vibrations of the glass with PET-MAD, 6 runs (108 atoms): 838 to 2,374 s each on 4 vCPUs (AMD EPYC, Intel Xeon).", "r²SCAN relaxation of the glass in our DFT code, 6 runs (108 atoms): 96 to 877 s each on 16 vCPUs (AMD EPYC).", "levels of the glass in our DFT code, once with HSE06 and twice with dielectric-dependent PBE0, 6 runs (108 atoms): 447 to 866 s each on 16 vCPUs (AMD EPYC).", "melt and quench of the insulator on the channel with PET-MAD, 10 runs (280 atoms): 1,397 to 1,761 s each on 16 vCPUs (AMD EPYC).", "r²SCAN relaxation of the stack in our DFT code, 10 runs (376 atoms): 265 to 769 s each on 16 vCPUs (AMD EPYC, Intel Xeon)."]}